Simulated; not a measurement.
{"formula": "V2Co9Al", "space_group": "P4/mmm", "property": "electric field gradients and quadrupole couplings", "method": {"name": "r²SCAN", "program": "dft", "known_error": "In our tests on 74 crystals, none a known magnet or with a U, 83 quadrupole couplings lay typically 10% from the measured ones, but small ones can be far off, and in four salts with nearly degenerate d orbitals Fe's Mössbauer splittings were mostly 1.6 to 3 times too large."}, "notes": ["The gradients are for atoms at rest. Vzz is the tensor's principal value of largest size. A coupling is the size of eQVzz/h, for the isotope's tabulated quadrupole moment Q (Stone, IAEA, INDC(NDS)-0833, 2021). A site's number counts its element's sites in the structure's order.", "The gradients are those of the magnetic state, whose order, uneven filling of the orbitals or slight distortion can give a site a gradient or an asymmetry that the structure's symmetry forbids. Where it makes a site's atoms differ, the largest is given. An NQR line leaves out the hyperfine field of that order, which would split it.", "The remaining notes are on the crystal's structure and ground state.", "r²SCAN puts the magnetic metals Cr, Fe and Co too low in energy beside many of their compounds, so one that has been made can seem unstable, most of all where that element is among its competing phases.", "r²SCAN can give a metal moments that are too large, or that the real one lacks, and can choose the wrong order."], "caution": "Some of these results are doubtful; see the notes after them.", "structure": {"cell": {"a": 3.557, "c": 10.443}, "sites": [["V", "2g", 0, 0, 0.3313], ["Co", "1c", 0.5, 0.5, 0], ["Co", "2e", 0, 0.5, 0.5], ["Co", "2h", 0.5, 0.5, 0.3338], ["Co", "4i", 0, 0.5, 0.1699], ["Al", "1a", 0, 0, 0]], "relaxed_in": "r²SCAN", "starting_structure": "a calculated one from the Alexandria database"}, "values": {"sites": {"V": {"Vzz_1e21_V_per_m2": 0.31, "asymmetry": 0.0, "isotope": "51V", "quadrupole_coupling_size_MHz": 0.386, "highest_NQR_line_MHz": 0.083}, "Co1": {"Vzz_1e21_V_per_m2": 5.96, "asymmetry": 0.0, "isotope": "59Co", "quadrupole_coupling_size_MHz": 60.5, "highest_NQR_line_MHz": 13.0}, "Co2": {"Vzz_1e21_V_per_m2": -1.26, "asymmetry": 0.59, "isotope": "59Co", "quadrupole_coupling_size_MHz": 12.8, "highest_NQR_line_MHz": 2.65}, "Co3": {"Vzz_1e21_V_per_m2": -0.75, "asymmetry": 0.0, "isotope": "59Co", "quadrupole_coupling_size_MHz": 7.57, "highest_NQR_line_MHz": 1.62}, "Co4": {"Vzz_1e21_V_per_m2": 1.34, "asymmetry": 0.94, "isotope": "59Co", "quadrupole_coupling_size_MHz": 13.6, "highest_NQR_line_MHz": 2.63}, "Al": {"Vzz_1e21_V_per_m2": 0.17, "asymmetry": 0.0, "Vzz_axis": "along c", "isotope": "27Al", "quadrupole_coupling_size_MHz": 0.587, "highest_NQR_line_MHz": 0.176}}}, "ground_state": {"method": "r²SCAN", "program": "dft", "energy_above_hull_meV_per_atom": 102, "magnetic_order": "ferrimagnetic"}, "notes_on_the_results": {"notes": ["By Löwdin's projections, Al's p orbital along the axis of Vzz holds 0.90 electrons, and the two across it 0.89 each on average. These counts move charge from anions to cations, so they compare only between sites with like neighbours, and to about 0.03 electron. In our tests an imbalance of under 0.2 electron followed the gradient poorly.", "At V, Co1, Co2, Co3 and Co4, a coarser mesh of k-points may change the gradient by up to a quarter, or by 0.04 × 10²¹ V/m² where it is small.", "Where the asymmetry is near 1, Vzz's sign and axis say little."]}, "run_times": {"this_property": ["r²SCAN single point with electric field gradients, 2 runs (12 atoms, spin-polarised): 43 s (726 k-points) and 1.8 min (1,352 k-points) on 16 vCPUs (Intel Xeon).", "r²SCAN single point (12 atoms, 726 k-points, spin-polarised): 65 s on 16 vCPUs (Intel Xeon).", "Together these used 57 vCPU-minutes."]}}